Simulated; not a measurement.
{"step": "CHOH* → COH* + H*", "face": "θ-CuAl₂(001)", "about": "Part of a network of reactions for the thermal atomic layer deposition of CuAl2 on itself. The slab was cut from the crystal at rev-vdW-DF2's lattice (a = 6.044, c = 4.870 Å), and is 7.1 Å thick, with its lowest 55% of atoms held and Al outermost. In rev-vdW-DF2 it had the lowest surface energy of 29 endings of 9 low-index faces that aren't polar, each in its smallest cell, at chemical potentials midway between those of the film's equilibria with its two neighbouring solids. In rev-vdW-DF2's tests of this slab with Cl, CO and an adatom, a finer k-mesh than the energies' moved an energy of adsorption by up to 0.07 eV (5.8%), a wider cell (where the site was the same) by 0.02 eV (1.8%), and more held layers by 0.10 eV (8.0%), where the percentages are of those energies' mean size. The film is taken to be this form of the crystal, though it may grow in another, or be amorphous.", "method": "Plane-wave PAW DFT in our DFT code. rev-vdW-DF2 made the structures and vibrations, from starts that learned potentials proposed, and r²SCAN+rVV10, optB88-vdW and RPBE are single points on those structures. optB88-vdW is close kin to rev-vdW-DF2, so their agreement shows little, and RPBE has no dispersion, so it binds large fragments too weakly. A star marks what is adsorbed. Each fragment is alone in its cell on a clean face, where a film that grows is crowded and rough. Energies are electronic, with no zero-point energy unless they say so. The slab is Al64Cu24, with its lowest 48 atoms held, in a cell of 1.46 nm² by 22.5 Å, with a dipole correction. Its k-mesh is 3×3 for structures and 3×3 for energies, which are extrapolated from a Gaussian smearing of 0.2 eV. Each energy had a search for lower electronic states. rev-vdW-DF2's also tested for a magnet, and the other methods have spin only where it found one. Wavenumbers are with the slab held still, so by the reduced mass the stretch of a bond to one of its atoms is too low, by up to about half where that atom is much the lighter. Reactants and products are each at their lowest found, and apart, from runs that aren't among those timed here. Atoms count as bonded within 1.22 times the sum of their covalent radii plus 0.1 Å, and hollows of different stacking aren't told apart.", "search": "The learned potential PET-MAD began 18 scans and 40 guesses with the bonds half made, and refined the lowest, which it also tried at 24 other places. Another learned potential climbed from 32 copies of the lowest tops. DFT tried 3 of the lowest paths, and a lower one may exist. Moves between sites and conformers are taken to be faster than the step. One calculator jumped between all these structures, which is the likely cause of any warning on its trajectory's energy.", "known_errors": ["Against 15 barriers of small molecules on Ru, Rh, Ir and NiAl, derived from measurements (three are those of functionals that match molecular beams, one of them RPBE), the mean absolute error was 0.41 eV (46% of the mean size) in rev-vdW-DF2, 0.50 (55%) in r²SCAN+rVV10, 0.35 (39%) in optB88-vdW and 0.16 (18%) in RPBE. On average rev-vdW-DF2 put the 7 from the gas 0.56 eV (77%) too low, the 5 splittings on the surface 0.29 eV (31%) too low and the 3 recombinations 0.28 eV (22%) too high. In rev-vdW-DF2, 29 differences between them of over 0.2 eV (0.87 on average) were 58% off, and 86% had the right sign. So rev-vdW-DF2 missed our pass mark (0.2 eV and 25%, with differences under 50% off and 85% right in sign). RPBE met it. Trends between faces are barely tested. No measured case had a halogen, a precursor or a large ligand, or was on Mo or a silicide.", "A random 162 steps were searched again on PET-MAD alone, about three times as hard and from another seed. In rev-vdW-DF2 its top was over 0.1 eV lower (about 14% of a typical barrier) in 24, and that much higher in 11. Only 10 of the lower ones were converged saddles that lead to the products, and those were at most 0.5 eV lower.", "As a test of the program alone, VASP made r²SCAN+rVV10 single points on the same structures for 1099 steps of smaller fragments without spin. Its barriers differed from our DFT code's by a mean 0.004 eV (0.6% of their mean size), and by at most 0.03."], "outcome": "The top is a saddle that was converged on DFT's forces, with a negative curvature along its mode. DFT relaxations from its two sides gave the structures before and after it. Those could stop at 0.05 eV/Å, so either may be a shelf and no true minimum.", "top_above_the_reactants_eV": {"rev-vdW-DF2": 1.76, "r²SCAN+rVV10": 2.0, "optB88-vdW": 1.75, "RPBE": 1.67, "range": "0.33 eV, 18% of their mean size (0.25 eV without RPBE)"}, "reaction_energy_eV": {"rev-vdW-DF2": 1.04, "r²SCAN+rVV10": 1.33, "optB88-vdW": 0.98, "RPBE": 0.86, "range": "0.47 eV, 45% of their mean size (0.35 eV without RPBE)", "signs": "agree"}, "rates": {"about": "By transition-state theory, at kT/h over the highest in free energy of the top and the two sides, with no tunnelling, diffusion or count of equivalent paths. Where two fragments meet, a constant is per site, and is to be multiplied by both coverages. The adsorbate's atoms vibrate harmonically on a rigid slab, with imaginary modes and those under 50 cm⁻¹ raised to that, which understates the entropy of what is loosely bound.", "°C": [200, 300, 400], "forward": {"rev-vdW-DF2_zero_point_change_to_the_top_eV": -0.17, "rev-vdW-DF2_prefactor_over_the_top_at_300_°C_per_s": "3.8e+13", "log10_rate_constant_per_s": {"rev-vdW-DF2": [-3.5, -0.4, 1.7], "r²SCAN+rVV10": [-6.0, -2.5, -0.1], "optB88-vdW": [-3.4, -0.4, 1.8], "RPBE": [-2.5, 0.4, 2.4], "range": [3.5, 2.9, 2.5], "range_without_RPBE": [2.6, 2.1, 1.9]}}, "backward": {"rev-vdW-DF2_zero_point_change_to_the_top_eV": -0.01, "rev-vdW-DF2_prefactor_over_the_top_at_300_°C_per_s": "5.5e+12", "log10_rate_constant_per_s": {"rev-vdW-DF2": [5.2, 6.5, 7.5], "r²SCAN+rVV10": [5.7, 6.9, 7.8], "optB88-vdW": [4.6, 6.0, 7.0], "RPBE": [4.3, 5.8, 6.8], "range": [1.4, 1.1, 1.0], "range_without_RPBE": [1.1, 0.9, 0.8]}}}, "in_rev-vdW-DF2": {"apart": {"CHOH*": "C to 2 Al; O to 1 Al", "COH*": "C to 3 Al", "H*": "H to 1 Al"}, "along_the_path": {"before": {"eV_against_the_top_on_the_structures_mesh": -1.76, "parting_C1–H2_Å": 1.1, "bonded": "C to 2 Al; O to 1 Al"}, "top": {"eV_against_the_top_on_the_structures_mesh": 0.0, "parting_C1–H2_Å": 2.02, "bonded": "C to 2 Al; H to 1 Al"}, "after": {"eV_against_the_top_on_the_structures_mesh": -0.66, "parting_C1–H2_Å": 3.05, "bonded": "C to 3 Al; H to 1 Al"}}, "at_the_top": {"bonds_to_the_slab_Å": {"C1–Al(s)": [2.0, 2.01], "H2–Al(s)": [1.66]}, "own_bonds_Å": {"C1–O3": 1.35, "O3–H4": 0.98}, "bader_charge_e": -1.79, "bader_charges_e": {"C1": -0.67, "H2": -0.6, "O3": -1.07, "H4": 0.55}, "work_function_eV": {"clean": 4.06, "with_it": 3.97}, "largest_move_of_a_slab_atom_Å": 0.33, "wavenumbers_cm-1": "550i 97 171 283 359 449 496 534 1123 1262 1548 3533", "structure_Å": "C1 0.00 0.00 1.36; H2 -1.41 -1.41 1.65; O3 0.33 0.20 2.65; H4 -0.25 0.88 3.06; Al(s) 1.02 -1.19 0.10; Al(s) -1.19 1.00 0.08; Al(s) -2.07 -2.08 0.28"}}, "run_times": ["a search for a fragment's poses with the learned potential PET-MAD (92 atoms): 133 s on 16 vCPUs (AMD EPYC).", "a search for a step's saddles with the learned potential PET-MAD (92 atoms): 708 s on 16 vCPUs (AMD EPYC).", "rev-vdW-DF2 search for a saddle and its ends in our DFT code, with the learned potential PET-MAD choosing the steps (92 atoms): 1,449 s on 16 vCPUs (AMD EPYC).", "rev-vdW-DF2 relaxation of a slab in our DFT code (88 atoms): 45 s on 16 vCPUs (AMD EPYC).", "rev-vdW-DF2 single point on a slab in our DFT code, with a search for lower electronic states, 3 runs (88 to 92 atoms): 23 to 221 s each on 16 vCPUs (AMD EPYC).", "r²SCAN+rVV10 single point on a slab in our DFT code, with a search for lower electronic states, 2 runs (88 to 92 atoms): 96 to 114 s each on 16 vCPUs (AMD EPYC).", "optB88-vdW single point on a slab in our DFT code, with a search for lower electronic states, 2 runs (88 to 92 atoms): 29 to 40 s each on 16 vCPUs (AMD EPYC).", "RPBE single point on a slab in our DFT code, with a search for lower electronic states, 2 runs (88 to 92 atoms): 26 to 28 s each on 16 vCPUs (AMD EPYC).", "searches for saddles and their ends with a learned potential, and not DFT (92 atoms): 27 s on one shared H100.", "rev-vdW-DF2 force constants of an adsorbate by finite differences in our DFT code (92 atoms): 435 s on 16 vCPUs (AMD EPYC)."]}